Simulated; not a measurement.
{"formula": "CsMn(PO4)2", "space_group": "C2/m", "property": "band gap", "method": {"name": "HSE06, without phonons or spin–orbit coupling", "program": "dft", "known_error": "In our tests on 44 magnetic insulators of 3d metals, HSE06 missed the measured gap, mostly an edge of absorption, by 0.7 eV on average, and was usually too wide."}, "notes": ["Whether the gap is direct is judged in the zone of the magnetic cell, which is twice as large as the crystal's primitive cell and folds its bands.", "HSE06 can hold up moments and open a false gap in a compound that is really a metal, as many with one d electron or a mixed valence are.", "The remaining notes are on the crystal's structure and ground state.", "r²SCAN+U can choose the wrong magnetic order, or give one to a crystal that really has none."], "caution": "The crystal's structure or ground state is in some doubt; see the notes after the results.", "values": {"band_gap_eV": 0.29, "gap_type": "direct", "least_direct_gap_eV": 0.29, "sizes_of_the_largest_moments_within_atomic_spheres_μB": {"Mn": 2.59, "O": 0.19}}, "structure": {"cell": {"a": 8.068, "b": 5.174, "c": 8.709, "beta": 95.31}, "sites": [["Cs", "2a", 0, 0, 0], ["Mn", "2c", 0, 0, 0.5], ["P", "4i", 0.3709, 0, 0.6695], ["O", "4i", 0.2298, 0, 0.5398], ["O", "4i", 0.3231, 0, 0.8324], ["O", "8j", 0.0165, 0.2594, 0.3486]], "relaxed_in": "r²SCAN+U (U = 1.7 eV on Mn)", "starting_structure": "a calculated one from the Alexandria database"}, "ground_state": {"method": "r²SCAN+U", "program": "dft", "energy_above_hull_meV_per_atom": 65, "band_gap_eV": 0.08, "magnetic_order": "antiferromagnetic", "kind_of_order_is_decided_in_this_method": false}, "notes_on_the_results": {"notes": ["The remaining notes are on the crystal's structure and ground state.", "By learned potentials' estimate, a mixture with CsMnP₂O₇ (structure by analogy, space group P2_1/c), which is large and not calculated here, lies about 10 meV per atom below the lowest calculated mixture of competing phases. That is too little for an estimate to count, so the energy above the hull may be too low. The estimate rests on a structure that a learned potential relaxed, and DFT didn't.", "The magnetic order is undecided, since the lowest states are too close to rank with confidence."]}, "run_times": {"this_property": ["HSE06 single point with band energies, 3 runs (24 atoms, 30 k-points, bands at 7 k-points, spin-polarised): 28 to 75 s each on 16 vCPUs, summing to 2.6 min.", "PBEsol+U single point, 6 runs (24 atoms, 9 k-points, spin-polarised): 7 to 13 s each on 4 vCPUs (Intel Xeon), summing to 54 s.", "PBEsol+U search for the lowest filling of the orbitals (24 atoms, 9 k-points, spin-polarised, light settings): 32 s on 4 vCPUs (Intel Xeon).", "Together these used 47 vCPU-minutes."]}}